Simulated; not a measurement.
{"formula": "WCr4Pt", "space_group": "F-43m", "property": "electric field gradients and quadrupole couplings", "method": {"name": "r²SCAN", "program": "dft", "known_error": "In our tests on 74 crystals, none a known magnet or with a U, 83 quadrupole couplings lay typically 10% from the measured ones, but small ones can be far off, and in four salts with nearly degenerate d orbitals Fe's Mössbauer splittings were mostly 1.6 to 3 times too large."}, "notes": ["The gradients are for atoms at rest. Vzz is the tensor's principal value of largest size. A coupling is the size of eQVzz/h, for the isotope's tabulated quadrupole moment Q (Stone, IAEA, INDC(NDS)-0833, 2021).", "Spin–orbit coupling is left out, which can move the gradients at and beside W and Pt. In our tests it moved some heavy elements' by next to nothing, and Bi's in Bi₂Se₃ by over half.", "We haven't compared a gradient at W with measurement, so the known error doesn't cover it.", "The gradients are those of the magnetic state, whose order, uneven filling of the orbitals or slight distortion can give a site a gradient or an asymmetry that the structure's symmetry forbids. Where it makes a site's atoms differ, the largest is given. An NQR line leaves out the hyperfine field of that order, which would split it."], "caution": "Some of these results are doubtful; see the notes after them.", "structure": {"cell": {"a": 6.73}, "sites": [["W", "4a", 0, 0, 0], ["Cr", "16e", 0.6263, 0.6263, 0.6263], ["Pt", "4c", 0.25, 0.25, 0.25]], "relaxed_in": "r²SCAN", "starting_structure": "a calculated one from the Alexandria database"}, "values": {"sites": {"W": {"Vzz_1e21_V_per_m2": -1.01, "asymmetry": 0.0}, "Cr": {"Vzz_1e21_V_per_m2": -3.02, "asymmetry": 0.12, "Vzz_axis": "along ⟨111⟩", "isotope": "53Cr", "quadrupole_coupling_size_MHz": 11.0, "highest_NQR_line_MHz": 5.5}, "Pt": {"Vzz_1e21_V_per_m2": null}}}, "ground_state": {"method": "r²SCAN", "program": "dft", "energy_above_hull_meV_per_atom": 332, "magnetic_order": "antiferromagnetic", "kind_of_order_is_decided_in_this_method": false}, "notes_on_the_results": {"notes": ["In 10²¹ V/m², Vzz comes out as +0.21 (asymmetry 0.00) at Pt. That isn't given as a value, since this run lacks the harder PAW data that we use for that element.", "Among the atoms of Cr, Vzz lies along 4 different directions.", "By Löwdin's projections, Cr's d orbitals hold 5.23 electrons, and dxy + dx²−y² − (dxz + dyz)/2 − dz² is −0.19, with z along the axis of Vzz. These counts move charge from anions to cations, so they compare only between sites with like neighbours, and to about 0.03 electron. A positive imbalance makes Vzz more positive, but uneven p orbitals, which aren't counted, often outweigh it.", "At W, a coarser mesh of k-points may change the gradient by up to a quarter, or by 0.04 × 10²¹ V/m² where it is small.", "The remaining notes are on the crystal's structure and ground state.", "The magnetic order is undecided, since the lowest states are too close to rank with confidence. DFT often gives a metal weak moments that the real one lacks, so this one's may not be real.", "In its magnetic order, a distortion strains the crystal by up to 0.6%, which is averaged out in the structure that is given."]}, "run_times": {"this_property": ["r²SCAN single point with electric field gradients, 2 runs (6 atoms, spin-polarised): 81 s (2,400 k-points) and 2.0 min (17×17×17 k-mesh) on 16 vCPUs (Intel Xeon).", "r²SCAN single point (6 atoms, 1,152 k-points, spin-polarised): 2.5 min on 4 vCPUs (Intel Xeon).", "Together these used 63 vCPU-minutes."]}}